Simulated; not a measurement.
{"material": "amorphous Si₆₄Al₁₈Mg₁₁La₇ oxynitride with 25% N", "family": "silicate glasses and oxynitrides", "design": {"base": "Si", "second": "Mg", "second_percent": 11, "third": "La", "third_percent": 7, "fourth": "Al", "fourth_percent": 18, "nitrogen": 25}, "nominal_atomic_percent": {"Al": 7.01, "La": 2.72, "Mg": 4.28, "N": 15.27, "O": 45.8, "Si": 24.91}, "method": "One cell of this glass, which learned potentials quenched from the melt and DFT then relaxed. One cell's values scatter about the glass's. Springs kept the hot anions from pairing. So fast a quench leaves more disorder than a real glass has, and the composition may really crystallise or unmix. VASP then calculated the cells in r²SCAN+rVV10 at one k-point, without spin. A cell counts as relaxed if no force is over 0.15 eV/Å. A learned potential proposes how the ions follow a strain or a field, and directions in which it slides are pinned. That can leave one cell's modulus a fifth too high. The moduli are Voigt's averages, an upper bound. Neighbours are counted within 1.32 times the cation's usual distance to its three nearest anions, and their means are over the cations. The mean bond length averages each kind of bond's median. The formation energy is from the elements' crystals and molecules, whose runs had their own cutoff and k-meshes, with no correction. The electrons' responses are plain r²SCAN's. The spectrum is of independent electrons on a finer mesh, with the empty bands raised by HSE06's shift. Tauc's line is fitted where α is 30,000 to 200,000 per cm, and no gap is given where it ends well below the cells' lowest transitions. The index is at 633 nm, from ε∞ in a finite field, with that spectrum's dispersion.", "check_against_measurements": {"summary": "Against measurements on dense films and bulk glasses of oxides and oxynitrides, this method's mean error, and its root-mean-square error in a change, were: density 1% low and 5% (45 cases); Young's modulus 18% low and 21% (29 cases); index 1% high and 3% (34 cases); dielectric constant κ 3% low and 37% (76 cases); Tauc gap 13% low and 23% (31 cases, and 1 with no value). Over amorphous materials of all sorts, they were 1% high and 2% for 50 bond lengths, and 1% high and 13% for 53 coordination numbers. No formation energy or thermal conductivity was compared.", "properties": {"density": {"bar": "met", "least_change_taken_as_resolved": "12%"}, "Young's modulus": {"bar": "missed, with an error in a change of 21% (23% among films), against a bar of 11% and 64% for predicting no change", "least_change_taken_as_resolved": "26%"}, "refractive index": {"bar": "missed, with an error in a change of 4.1% among films, against a bar of 3.5% and 19% for predicting no change", "least_change_taken_as_resolved": "7%"}, "dielectric constant κ": {"bar": "missed, with an error in a change of 37% (45% among films), against a bar of 15% and 90% for predicting no change", "least_change_taken_as_resolved": "45%"}, "Tauc gap": {"bar": "missed, with an error in a change of 23%, against a bar of 9% and 39% for predicting no change", "least_change_taken_as_resolved": "26%"}, "mean bond length": {"bar": "missed, with an error in a change of 2.7% among films, against a bar of 2% and 22% for predicting no change", "least_change_taken_as_resolved": "4%"}, "mean coordination number": {"bar": "missed, with an error in a change of 13% (15% among films), against a bar of 10% and 69% for predicting no change", "least_change_taken_as_resolved": "17%"}}}, "atoms_in_the_cell": {"Al": 6, "La": 3, "Mg": 5, "N": 15, "O": 46, "Si": 25}, "density_g_per_cm3": 3.2, "youngs_modulus_gpa": 114.684, "mean_coordination": 4.462, "mean_bond_length_angstrom": 1.867, "formation_energy_ev_per_atom": -2.562, "bulk_modulus_gpa": 84.333, "shear_modulus_gpa": 45.032, "failures": [], "structure_from_the_learned_potential": {"cubic_cell_side_angstrom": 10.713, "positions_angstrom": {"Al": [[9.424, 0.304, 6.626], [6.185, 6.458, 0.973], [3.696, 1.281, 4.124], [2.81, 7.751, 7.315], [4.203, 5.001, 7.568], [2.341, 8.105, 10.704]], "La": [[10.095, 6.723, 0.117], [10.322, 7.304, 4.87], [10.532, 0.149, 3.648]], "Mg": [[2.144, 2.425, 1.88], [7.691, 0.206, 1.409], [10.576, 0.452, 0.356], [8.907, 3.706, 6.154], [1.995, 5.347, 2.191]], "N": [[5.721, 6.028, 4.815], [5.848, 8.882, 4.348], [1.286, 0.389, 1.841], [3.287, 9.709, 0.347], [2.936, 10.708, 5.14], [1.962, 9.397, 7.484], [5.004, 7.101, 2.263], [5.757, 0.631, 10.157], [7.76, 3.31, 3.729], [6.203, 4.905, 2.024], [8.233, 9.578, 2.901], [3.417, 9.229, 2.941], [4.693, 2.488, 5.121], [4.581, 6.879, 7.338], [5.269, 9.165, 9.168]], "O": [[6.789, 2.213, 1.35], [0.94, 3.045, 8.529], [6.879, 7.578, 6.305], [8.631, 4.066, 1.266], [0.336, 4.46, 6.519], [2.844, 2.207, 10.026], [3.295, 4.684, 9.014], [1.196, 5.564, 4.267], [5.591, 6.607, 10.05], [1.19, 8.835, 4.431], [0.484, 3.565, 1.748], [3.595, 8.054, 5.461], [1.677, 6.872, 1.006], [0.434, 0.372, 6.106], [3.163, 7.547, 9.213], [7.385, 2.583, 9.493], [8.674, 7.869, 9.427], [8.867, 10.309, 10.522], [3.771, 1.047, 2.351], [9.884, 2.422, 10.364], [5.734, 9.581, 1.463], [0.786, 8.694, 9.96], [6.851, 0.665, 4.276], [5.111, 3.386, 10.374], [9.23, 1.43, 7.943], [8.569, 5.562, 5.825], [9.242, 3.923, 8.216], [2.966, 4.089, 1.016], [9.965, 9.676, 8.064], [9.429, 1.467, 1.884], [7.525, 10.146, 8.22], [9.191, 1.636, 5.232], [5.264, 3.672, 7.461], [0.969, 0.482, 9.327], [10.031, 7.604, 2.481], [0.358, 5.628, 9.081], [2.49, 2.717, 3.938], [8.07, 7.086, 3.929], [5.493, 0.921, 7.399], [7.163, 2.527, 6.195], [3.043, 4.54, 6.021], [7.754, 7.261, 1.244], [8.578, 9.782, 5.523], [3.819, 4.859, 3.517], [1.593, 6.66, 6.64], [2.55, 1.348, 7.447]], "Si": [[3.53, 3.725, 10.286], [1.994, 0.112, 6.519], [8.911, 2.512, 9.032], [3.6, 3.686, 4.644], [6.184, 2.233, 10.528], [2.835, 10.448, 1.831], [1.86, 1.786, 8.833], [4.831, 7.514, 8.972], [5.047, 8.697, 2.777], [8.665, 9.416, 9.164], [7.344, 6.399, 5.253], [9.817, 2.942, 1.262], [7.671, 2.009, 4.681], [8.441, 7.933, 2.541], [5.238, 5.693, 3.188], [7.345, 9.796, 4.371], [1.567, 5.29, 5.801], [4.918, 9.925, 0.01], [7.29, 3.65, 2.202], [5.574, 2.38, 6.59], [0.806, 9.654, 8.667], [5.299, 7.572, 5.659], [6.012, 10.62, 8.576], [0.131, 4.38, 8.187], [2.781, 9.154, 4.48]]}}, "structure_relaxed_by_dft": {"cubic_cell_side_angstrom": 10.681, "positions_angstrom": {"Al": [[9.411, 0.303, 6.608], [6.174, 6.431, 0.964], [3.69, 1.281, 4.097], [2.793, 7.722, 7.293], [4.184, 4.986, 7.553], [2.322, 8.07, 10.674]], "La": [[10.053, 6.683, 0.119], [10.28, 7.264, 4.885], [10.515, 0.157, 3.649]], "Mg": [[2.15, 2.421, 1.862], [7.674, 0.208, 1.409], [10.54, 0.445, 0.354], [8.922, 3.691, 6.116], [1.969, 5.33, 2.207]], "N": [[5.702, 6.0, 4.803], [5.833, 8.857, 4.346], [1.277, 0.383, 1.836], [3.268, 9.671, 0.336], [2.933, 0.001, 5.119], [1.978, 9.376, 7.469], [5.001, 7.088, 2.254], [5.719, 0.64, 10.105], [7.763, 3.322, 3.721], [6.168, 4.88, 2.012], [8.205, 9.547, 2.892], [3.405, 9.195, 2.929], [4.684, 2.489, 5.094], [4.562, 6.856, 7.312], [5.246, 9.137, 9.126]], "O": [[6.771, 2.199, 1.351], [0.943, 3.043, 8.508], [6.852, 7.556, 6.303], [8.604, 4.063, 1.246], [0.327, 4.426, 6.485], [2.83, 2.204, 10.032], [3.266, 4.673, 8.991], [1.186, 5.53, 4.24], [5.58, 6.574, 10.014], [1.176, 8.807, 4.44], [0.481, 3.554, 1.762], [3.584, 8.038, 5.451], [1.649, 6.843, 1.008], [0.449, 0.396, 6.099], [3.147, 7.515, 9.189], [7.361, 2.58, 9.463], [8.638, 7.823, 9.376], [8.835, 10.268, 10.487], [3.762, 1.047, 2.326], [9.862, 2.415, 10.335], [5.718, 9.574, 1.453], [0.771, 8.668, 9.94], [6.837, 0.669, 4.266], [5.097, 3.393, 10.354], [9.207, 1.421, 7.92], [8.556, 5.548, 5.826], [9.212, 3.921, 8.196], [2.955, 4.095, 1.032], [9.942, 9.645, 8.03], [9.389, 1.455, 1.877], [7.502, 10.114, 8.184], [9.174, 1.635, 5.222], [5.244, 3.659, 7.45], [0.965, 0.484, 9.303], [10.013, 7.578, 2.494], [0.368, 5.633, 9.031], [2.472, 2.709, 3.92], [8.042, 7.062, 3.928], [5.477, 0.902, 7.34], [7.151, 2.534, 6.179], [3.03, 4.523, 6.009], [7.742, 7.227, 1.245], [8.57, 9.75, 5.509], [3.788, 4.861, 3.508], [1.574, 6.637, 6.608], [2.574, 1.357, 7.439]], "Si": [[3.515, 3.728, 10.271], [2.008, 0.125, 6.506], [8.887, 2.506, 9.004], [3.586, 3.678, 4.626], [6.162, 2.231, 10.496], [2.825, 10.41, 1.818], [1.863, 1.787, 8.819], [4.817, 7.484, 8.94], [5.038, 8.681, 2.767], [8.638, 9.374, 9.123], [7.317, 6.369, 5.254], [9.784, 2.932, 1.263], [7.656, 2.014, 4.665], [8.422, 7.907, 2.543], [5.216, 5.675, 3.174], [7.33, 9.767, 4.362], [1.555, 5.263, 5.775], [4.895, 9.9, 10.681], [7.271, 3.644, 2.195], [5.561, 2.377, 6.562], [0.811, 9.625, 8.645], [5.276, 7.543, 5.642], [5.988, 10.586, 8.533], [0.13, 4.371, 8.158], [2.766, 9.131, 4.464]]}}, "run_times": ["melt and quench on the learned potential PET-MAD-S 1.6 (with VASP's single points, to correct its pressure), 6 runs (100 to 103 atoms): 4,773 to 7,863 s each on 4 vCPUs (AMD EPYC).", "r²SCAN+rVV10 relaxation in VASP, 6 runs (100 to 103 atoms): 232 to 613 s each on 16 vCPUs (AMD EPYC, Intel Xeon).", "r²SCAN response to a field in VASP, 4 runs (100 to 103 atoms): 1,435 to 3,998 s each on 16 vCPUs (AMD EPYC).", "r²SCAN+rVV10 force constants in VASP, 4 runs (100 to 103 atoms): 608 to 722 s each on 16 vCPUs (AMD EPYC).", "r²SCAN+rVV10 elastic constants in VASP, 6 runs (100 to 103 atoms): 733 to 987 s each on 16 vCPUs (AMD EPYC, Intel Xeon).", "HSE06 levels in VASP, 4 runs (100 to 103 atoms): 152 to 198 s each on 16 vCPUs (AMD EPYC).", "r²SCAN optical spectrum in VASP, 4 runs (100 to 103 atoms): 351 to 801 s each on 16 vCPUs (AMD EPYC, Intel Xeon)."]}